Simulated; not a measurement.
{"formula": "TlInSe2", "space_group": "I4/mcm", "property": "lattice thermal conductivity", "of": {"temperature_K": 600}, "method": {"name": "the phonons' Boltzmann equation with three-phonon, four-phonon and isotope scattering, and wave-like tunnelling between branches, on forces from r²SCAN+rVV10", "program": "The DFT code, phono3py 4.13 and FourPhonon 1.3, with our own scripts for the force constants", "known_error": "In our tests near 300 K, some in PBEsol, crystals that were too anharmonic for this method or had imaginary modes came out at 0.3 to 4 times the measured value."}, "notes": ["Wavevectors q are in the reciprocal axes of the conventional cell.", "The vibrations are calculated without spin–orbit coupling, which can shift them with such heavy atoms.", "The remaining notes are on the crystal's structure and ground state.", "Without spin–orbit coupling, a narrow gap in r²SCAN+rVV10 of a compound of Sb, Te, Hg or Tl can be too wide as well as too narrow.", "With spin–orbit coupling a gap in r²SCAN+rVV10 is usually too narrow, so it needn't be nearer the real one than the gap without."], "caution": "Some of these results are doubtful; see the notes after them.", "structure": {"cell": {"a": 8.06, "c": 6.858}, "sites": [["Tl", "4a", 0, 0, 0.25], ["In", "4b", 0, 0.5, 0.25], ["Se", "8h", 0.1736, 0.6736, 0]], "relaxed_in": "r²SCAN+rVV10", "starting_structure": "a measured one from the Crystallography Open Database"}, "values": {"conductivity_W_per_m_K": null}, "ground_state": {"method": "r²SCAN+rVV10", "program": "dft", "energy_above_hull_meV_per_atom": 0, "magnetic_order": "none"}, "notes_on_the_results": {"notes": ["The conductivity isn't settled, since at 600 K the calculated widths of its phonons are on average 16.6% of their frequencies, counting none as over 100%, and we trust this perturbation theory only up to 8%. Without four-phonon scattering, whose calculated rates are unsure once they are so high, the mean width would be 7.9%. The fitted force constants give no imaginary phonon.", "The solution itself came to 0.36 W/(m K), as a mean over directions. That and the figures below may be far off, and count as no values. In our tests, crystals that were too anharmonic mostly came out at 0.4 to 0.9 times their measured conductivities, but CuI at 4 times. The force constants were fitted to the forces in 90 randomly displaced supercells, with Born charges found by perturbation theory with r²SCAN.", "By direction, the solution came to 0.20 W/(m K) in the plane of a and b, and 0.68 along c.", "The heat capacity is 1.48 MJ/(m³ K). In displacements as large as classical thermal motion's, the cubic forces are 30% of the harmonic ones. The strongest bonds set that figure, which says little of a loosely held atom. Over all the modes, most of which carry little heat, the phonons' widths are on average 16.6% of their frequencies, and would be 7.9% without four-phonon scattering. Four-phonon collisions make 43% of the scattering of those that carry the heat.", "Half of the heat is carried by phonons below 48 cm⁻¹, and nine tenths below 165, in a spectrum that reaches 235 and whose widest gap runs from 126 to 154. Half is carried by free paths of over 1.6 nm, in modes that hold 4.0% of the heat capacity. Half is carried by phonons that are faster than 1.4 km/s, and half by those that live longer than 0.97 ps. These medians follow whichever modes still carry the heat, so more scattering can raise them. Those figures are of the mean over directions. In the worst one, half of the heat is carried by modes that hold 0.53% of the heat capacity, and the carriers' velocities have a median component that way of 0.79 km/s, and their lifetimes a median of 2.8 ps. In the best, those are 3.5%, 1.5 km/s and 0.86 ps.", "By frequency, in steps of 25 cm⁻¹ from zero, the shares of the heat are 33, 19, 11, 12, 13, 0, 3, 3 and 5%. By branch, counted from the lowest at each wavevector, the first 6 carry 13, 16, 8, 2, 6 and 8%, and the other 18 together 47%.", "These are the 8 modes with the largest shares of the heat on this mesh of 1,458 wavevectors, each with its number of equivalent wavevectors, its frequency, speed and lifetime, and their joint share: branch 2 at q = (1/9, 0, 1/9), ×8, 12 cm⁻¹, 1.7 km/s, 14 ps, 2.5%; branch 3 at q = (1/9, 0, 1/9), ×8, 20 cm⁻¹, 2.5 km/s, 4.6 ps, 2.0%; branch 1 at q = (1/9, 0, 1/9), ×8, 10 cm⁻¹, 1.3 km/s, 16 ps, 1.7%; branch 3 at q = (0, 0, 1/9), ×2, 18 cm⁻¹, 3.1 km/s, 6.7 ps, 1.4%; branch 1 at q = (1/9, 0, 0), ×4, 6 cm⁻¹, 1.2 km/s, 27 ps, 1.3%; branch 2 at q = (1/9, 1/9, 1/9), ×8, 14 cm⁻¹, 1.5 km/s, 9.8 ps, 1.3%; branch 2 at q = (1/9, 0, 0), ×4, 6 cm⁻¹, 1.3 km/s, 20 ps, 1.2%; branch 1 at q = (0, 0, 1/9), ×2, 7 cm⁻¹, 1.3 km/s, 33 ps, 1.1%. The modes nearest Γ also stand for the longer waves that the mesh misses, so their shares, and those of the lowest frequencies, depend on the mesh. The four-phonon rates are sampled at random, so the lifetime and share of a mode that is scattered mostly that way can be far off.", "It would be 80% higher without four-phonon scattering, the same with one isotope of each element, and the same by relaxation times. Tunnelling between modes gives 30% of it, or 0.11 W/(m K), which is left out of the shares of the heat above. Our own correction for the longest sound waves, which phono3py's mesh samples poorly, gives 5% of the conductivity. In grains of 100 nm, whose walls scatter every phonon, it is 0.35 W/(m K), or 97% as much. That includes 0.11 W/(m K) of tunnelling, which was calculated again with the walls' scattering added to the modes' widths. Of the heat in those grains, tunnelling aside, half is carried below 50 cm⁻¹ and nine tenths below 167, and the lowest three branches carry 34%. With tunnelling, the conductivity within such a grain is 0.19 W/(m K) along a, 0.19 along b and 0.65 along c. Tunnelling isn't calculated again for the mean values without four-phonon scattering and with one isotope of each element, but is held at 0.11 W/(m K).", "By the fitted force constants, the lowest optical mode at Γ is 21 cm⁻¹, moving the atoms mostly along c, with 57% of its kinetic energy on Tl, 24% on Se and 19% on In; and the lowest mode of the waves that double the cell, at the zone-boundary point q = (0, 0, 1), is 14 cm⁻¹, moving the atoms mostly along c, with 100% of its kinetic energy on Tl. Under 40 cm⁻¹ the fit can be off by tens of cm⁻¹, and can hide a weak instability. A mode can be low because its atoms are heavy, so these shares needn't show which atom is held most loosely.", "At 600 K its phonons are strongly damped. Heat then also shifts their frequencies, which is left out, and can change the value by a third or more.", "A separate calculation of its harmonic spectrum, by frozen waves, found no imaginary mode at its own wavevectors."]}, "run_times": {"this_property": ["Drawing of randomly displaced supercells: 1 s on 4 vCPUs (AMD EPYC).", "r²SCAN+rVV10 single point, 11 runs: from 8 s (32 atoms, 2×2×2 k-mesh) to 22 s (40 atoms, 9 k-points) on 16 vCPUs (AMD EPYC), summing to 2.6 min.", "r²SCAN+rVV10 single point, 83 runs: from 13 s (24 atoms, 12 k-points) to 2.6 min (40 atoms, 16 k-points) on 4 vCPUs, summing to 55 min.", "r²SCAN DFPT permittivity and Born charges with their ground state (8 atoms, 5×5×5 k-mesh, 7×7×7 k-mesh for the density and further k-points of its own for the field's response): 3.6 min on 4 vCPUs (Intel Xeon Platinum 8259CL).", "phono3py and FourPhonon, phonon Boltzmann transport with three-phonon scattering and randomly sampled four-phonon processes, after a fit of force constants to given forces (8 atoms, 1,458 three-phonon q-points): 4.4 min on 16 vCPUs (AMD EPYC).", "Together these used 5.8 vCPU-hours."]}}